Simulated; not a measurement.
{"formula": "MgSb2Te4", "space_group": "R-3m", "property": "phonon spectrum", "method": {"name": "harmonic phonons by finite displacements in r²SCAN+rVV10", "program": "The DFT code for the forces and phonopy 4.13 for the interpolation, with our own scripts for the force constants and sums", "known_error": "In our tests of r²SCAN on insulators without moments, the highest optical frequency at Γ, without any longitudinal shift, was typically 1.3% from the measured one (91 crystals) and the entropy at 298 K 1.2% (62), with nine in ten within about 6 and 4%, but one soft polar mode was 30% too low."}, "notes": ["The force constants are from frozen waves at 4 distinct wavevectors, on a superlattice that is at least 8 Å across.", "The LO–TO splitting is from Born charges and ε∞ found by perturbation theory with r²SCAN.", "The optical frequencies at Γ are without the shift of the longitudinal modes.", "The sums over the modes are given whether or not the crystal survives to each temperature, and leave out anharmonicity and thermal expansion.", "An instability between the calculated wavevectors could be missed, as could a weak one to a uniform strain.", "The Debye temperature is that of a Debye spectrum with the same mean frequency, and can lie far from the usual one, which rests on the sound waves.", "The dispersion's lines are in the reciprocal axes of the conventional cell, and run from Γ up to the wave that doubles the primitive cell. A point with * is interpolated, which is least sure for the lowest branches, and can make a real mode imaginary. At ζ = 0 the longitudinal modes have their shift for that direction. On a superlattice under 10 Å across, a low mode with * can be off by half or more, as one was in our test of HfVGe.", "Wavevectors q are in the reciprocal axes of the conventional cell.", "The values leave out spin–orbit coupling.", "The remaining notes are on the crystal's structure and ground state.", "The ground state's two gaps alone don't show whether spin–orbit coupling has inverted the bands.", "Without spin–orbit coupling, a narrow gap in r²SCAN+rVV10 of a compound of Sb, Te, Hg or Tl can be too wide as well as too narrow.", "With spin–orbit coupling a gap in r²SCAN+rVV10 is usually too narrow, unless the bands are inverted, so it needn't be nearer the real one than the gap without."], "caution": "Some of these results are doubtful; see the notes after them.", "structure": {"cell": {"a": 4.28, "c": 41.26}, "sites": [["Mg", "3a", 0, 0, 0], ["Sb", "6c", 0, 0, 0.4224], ["Te", "6c", 0, 0, 0.1295], ["Te", "6c", 0, 0, 0.2936]], "relaxed_in": "r²SCAN+rVV10", "starting_structure": "a calculated one from the Alexandria database"}, "values": {"has_imaginary_modes": false, "highest_frequency_cm-1": 242, "optical_frequencies_at_gamma_cm-1": [33, 33, 53, 59, 59, 72, 72, 90, 99, 99, 114, 114, 119, 161, 175, 180, 180, 221], "highest_longitudinal_frequency_at_gamma_cm-1": 242, "frequencies_at_zone_boundary_cm-1": {"q = (0, 0, 3/2)": [16, 16, 22, 29, 29, 45, 63, 63, 64, 64, 97, 105, 105, 110, 110, 119, 172, 176, 181, 181, 242], "q = (1/2, 0, 1/2)": [47, 49, 57, 58, 70, 71, 71, 74, 82, 88, 92, 99, 101, 106, 108, 117, 143, 150, 173, 182, 214], "q = (0, 1/2, 1)": [51, 51, 54, 56, 65, 68, 74, 76, 82, 87, 98, 98, 102, 102, 108, 117, 145, 149, 172, 182, 214]}, "dispersion_cm-1": {"(ζ, 0, 0)": {"ζ = 0": [0, 0, 0, 33, 33, 53, 59, 72, 72, 78, 90, 99, 114, 114, 119, 138, 161, 175, 180, 203, 221], "ζ = 3/8*": [47, 48, 52, 56, 67, 71, 75, 75, 81, 92, 94, 99, 104, 106, 115, 122, 144, 150, 173, 180, 214], "ζ = 3/4*": [38, 47, 47, 50, 60, 63, 69, 76, 78, 88, 97, 99, 105, 110, 125, 135, 151, 153, 179, 184, 214], "ζ = 9/8*": [22, 32, 37, 38, 45, 51, 62, 67, 77, 85, 95, 105, 108, 115, 118, 128, 163, 166, 179, 204, 215], "ζ = 3/2": [51, 51, 54, 56, 65, 68, 74, 76, 82, 87, 98, 98, 102, 102, 108, 117, 145, 149, 172, 182, 214]}, "(ζ, ζ, 0)": {"ζ = 0": [0, 0, 0, 33, 33, 53, 59, 72, 72, 78, 90, 99, 114, 114, 119, 138, 161, 175, 180, 203, 221], "ζ = 1/6*": [41, 49, 52, 55, 62, 66, 71, 77, 82, 88, 93, 100, 101, 110, 129, 135, 146, 148, 174, 186, 210], "ζ = 1/4*": [52, 52, 57, 64, 72, 72, 75, 82, 85, 88, 91, 102, 103, 105, 120, 124, 137, 137, 171, 187, 202], "ζ = 1/3*": [53, 55, 56, 61, 74, 78, 78, 86, 87, 94, 94, 99, 105, 110, 113, 113, 130, 133, 172, 192, 192], "ζ = 1/2": [51, 51, 54, 56, 65, 68, 74, 76, 82, 87, 98, 98, 102, 102, 108, 117, 145, 149, 172, 182, 214]}, "(0, 0, ζ)": {"ζ = 0": [0, 0, 0, 33, 33, 53, 59, 59, 72, 72, 96, 99, 99, 114, 114, 119, 172, 175, 180, 180, 242], "ζ = 3/8*": [5, 5, 7, 33, 33, 52, 60, 60, 71, 71, 96, 100, 100, 113, 113, 119, 172, 175, 180, 180, 242], "ζ = 3/4*": [10, 10, 14, 32, 32, 49, 60, 60, 69, 69, 96, 102, 102, 112, 112, 119, 172, 175, 180, 180, 242], "ζ = 9/8*": [14, 14, 20, 30, 30, 47, 62, 62, 66, 66, 97, 104, 104, 111, 111, 119, 172, 176, 181, 181, 242], "ζ = 3/2": [16, 16, 22, 29, 29, 45, 63, 63, 64, 64, 97, 105, 105, 110, 110, 119, 172, 176, 181, 181, 242]}}, "density_of_states": {"bin_width_cm-1": 20, "percent_of_modes": [0, 2, 17, 18, 17, 16, 7, 7, 6, 5, 5, 0, 0]}, "mean_frequency_cm-1": 103, "mean_frequency_by_element_cm-1": {"Mg": 178, "Sb": 92, "Te": 89}, "debye_temperature_of_the_mean_frequency_K": 197, "widest_gap_cm-1": 0, "zero_point_energy_meV_per_atom": 19.1, "vibrational_free_energy_meV_per_atom": {"50 K": 18, "100 K": 10, "200 K": -20, "298 K": -61, "600 K": -233, "1000 K": -521}, "vibrational_entropy_J_per_K_mol_atoms": {"50 K": 8.3, "100 K": 20.2, "200 K": 35.7, "298 K": 45.3, "600 K": 62.5, "1000 K": 75.2}, "isochoric_heat_capacity_J_per_K_mol_atoms": {"50 K": 13.4, "100 K": 20.5, "200 K": 23.6, "298 K": 24.3, "600 K": 24.8, "1000 K": 24.9}, "isochoric_specific_heat_at_298_K_J_per_g_K": 0.219, "mean_on_site_force_constant_N_per_m": {"Mg": 47, "Sb": 73, "Te": 67}, "rms_displacement_along_one_axis_at_298_K_Å": {"Mg": 0.123, "Sb": 0.12, "Te": 0.109}, "rms_displacement_along_one_axis_at_0_K_Å": {"Mg": 0.065, "Sb": 0.043, "Te": 0.041}, "rms_displacement_by_axis_at_298_K_Å": {"Mg": {"c": 0.132, "perpendicular to c": 0.119}, "Sb": {"c": 0.133, "perpendicular to c": 0.112}, "Te": {"c": 0.119, "perpendicular to c": 0.103}}}, "ground_state": {"method": "r²SCAN+rVV10", "program": "dft", "energy_above_hull_meV_per_atom": 14, "magnetic_order": "none"}, "notes_on_the_results": {"notes": ["The zone's boundary is listed only where a wave doubles the cell. The softest mode there has 58% of its kinetic energy on Te and 39% on Sb, and moves the atoms mostly perpendicular to c.", "The spectrum has no gap wider than 6 cm⁻¹.", "The displacements are rough, since they rest on long waves that slide layers, chains or molecules past one another."]}, "run_times": {"this_property": ["r²SCAN+rVV10 single point (7 atoms, 392 k-points): 17 s on 4 vCPUs (Intel Xeon).", "r²SCAN+rVV10 single point, 28 runs: from 13 s (7 atoms, 392 k-points) to 36 s (14 atoms, 196 k-points) on 16 vCPUs (AMD EPYC), summing to 13 min.", "r²SCAN DFPT permittivity and Born charges with their ground state (7 atoms, 196 k-points, further k-points of its own for the field's response): 38 s on 16 vCPUs (AMD EPYC).", "phonopy, phonon spectrum and thermal properties from given force constants (7 atoms): 2 s on 4 vCPUs (Intel Xeon).", "phonopy, phonon density of states from given force constants (7 atoms): 2 s on 4 vCPUs (Intel Xeon).", "phonopy, phonon dispersion from given force constants (7 atoms): 2 s on 4 vCPUs (AMD EPYC).", "Together these used 3.6 vCPU-hours."]}}